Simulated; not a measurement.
{"formula": "SrRuIr2Ga4", "space_group": "R-3m", "property": "Mössbauer parameters", "of": {"nucleus": "99Ru"}, "method": {"name": "r²SCAN", "program": "dft", "known_error": "In our tests its isomer shifts missed 11 measured ones by 0.06 mm/s on average, of a range of 1.9."}, "notes": ["The parameters are for atoms at rest. Velocities are for the γ ray of 89.4 keV. The coupling is eQVzz, for the excited level's tabulated quadrupole moment Q of +231 mb (Stone, IAEA, INDC(NDS)-0833, 2021).", "The isomer shift is against Ru metal, from the density at the nucleus by a straight line that is fitted to the measured shifts of 11 sites. Four of those are complex ions, which we calculated in salts of our own choice. We haven't compared this nucleus's calculated couplings with measured ones.", "Spin–orbit coupling is left out, which can move the gradients at and beside Ir. In our tests it moved some heavy elements' by next to nothing, and Bi's in Bi₂Se₃ by over half."], "values": {"sites": {"Ru": {"isomer_shift_mm_per_s": -0.71, "quadrupole_coupling_mm_per_s": -0.23, "Vzz_1e21_V_per_m2": -2.92, "asymmetry": 0, "Vzz_axis": "along c (towards a neighbouring Ga)"}}}, "structure": {"cell": {"a": 4.212, "c": 27.597}, "sites": [["Sr", "3a", 0, 0, 0], ["Ru", "3b", 0, 0, 0.5], ["Ir", "6c", 0, 0, 0.2333], ["Ga", "6c", 0, 0, 0.1345], ["Ga", "6c", 0, 0, 0.4088]], "relaxed_in": "r²SCAN", "starting_structure": "a calculated one from the Alexandria database"}, "ground_state": {"method": "r²SCAN", "program": "dft", "energy_above_hull_meV_per_atom": 68, "magnetic_order": "none"}, "notes_on_the_results": {"notes": ["By Löwdin's projections, Ru's d orbitals hold 7.59 electrons, and dxy + dx²−y² − (dxz + dyz)/2 − dz² is −0.02, with z along the axis of Vzz. These counts move charge from anions to cations, so they compare only between sites with like neighbours, and to about 0.03 electron. A positive imbalance makes Vzz more positive, but uneven p orbitals, which aren't counted, often outweigh it."]}, "run_times": {"this_property": ["r²SCAN single point with electric field gradients (8 atoms, 3,267 k-points): 17 s on 16 vCPUs (AMD EPYC).", "r²SCAN single point with electric field gradients (8 atoms, 1,350 k-points): 28 s on 4 vCPUs (AMD EPYC).", "r²SCAN single point (8 atoms, 722 k-points): 20 s on 4 vCPUs (AMD EPYC).", "Together these used 7.7 vCPU-minutes."]}}